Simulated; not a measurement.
{"material": "amorphous Zr₆₇Hf₃₃ oxide", "family": "amorphous high-κ oxides", "design": {"base": "Zr", "second": "Hf", "second_percent": 33, "third": null, "third_percent": 0, "fourth": null, "fourth_percent": 0, "nitrogen": 0}, "nominal_atomic_percent": {"Hf": 11.0, "O": 66.67, "Zr": 22.33}, "method": "One cell of this glass, which learned potentials quenched from the melt and DFT then relaxed. One cell's values scatter about the glass's. Springs kept the hot anions from pairing. So fast a quench leaves more disorder than a real glass has, and the composition may really crystallise or unmix. VASP then calculated the cells in r²SCAN+rVV10 at one k-point, without spin. A cell counts as relaxed if no force is over 0.15 eV/Å. A learned potential proposes how the ions follow a strain or a field, and directions in which it slides are pinned. That can leave one cell's modulus a fifth too high. The moduli are Voigt's averages, an upper bound. Neighbours are counted within 1.32 times the cation's usual distance to its three nearest anions, and their means are over the cations. The mean bond length averages each kind of bond's median. The formation energy is from the elements' crystals and molecules, whose runs had their own cutoff and k-meshes, with no correction. The electrons' responses are plain r²SCAN's. The spectrum is of independent electrons on a finer mesh, with the empty bands raised by HSE06's shift. Tauc's line is fitted where α is 30,000 to 200,000 per cm, and no gap is given where it ends well below the cells' lowest transitions. The index is at 633 nm, from ε∞ in a finite field, with that spectrum's dispersion.", "check_against_measurements": {"summary": "Against measurements on dense films and bulk glasses of oxides and oxynitrides, this method's mean error, and its root-mean-square error in a change, were: density 1% low and 5% (45 cases); Young's modulus 18% low and 21% (29 cases); index 1% high and 3% (34 cases); dielectric constant κ 3% low and 37% (76 cases); Tauc gap 13% low and 23% (31 cases, and 1 with no value). Over amorphous materials of all sorts, they were 1% high and 2% for 50 bond lengths, and 1% high and 13% for 53 coordination numbers. No formation energy or thermal conductivity was compared.", "properties": {"density": {"bar": "met", "least_change_taken_as_resolved": "12%"}, "Young's modulus": {"bar": "missed, with an error in a change of 21% (23% among films), against a bar of 11% and 64% for predicting no change", "least_change_taken_as_resolved": "26%"}, "refractive index": {"bar": "missed, with an error in a change of 4.1% among films, against a bar of 3.5% and 19% for predicting no change", "least_change_taken_as_resolved": "7%"}, "dielectric constant κ": {"bar": "missed, with an error in a change of 37% (45% among films), against a bar of 15% and 90% for predicting no change", "least_change_taken_as_resolved": "57%"}, "Tauc gap": {"bar": "missed, with an error in a change of 23%, against a bar of 9% and 39% for predicting no change", "least_change_taken_as_resolved": "26%"}, "mean bond length": {"bar": "missed, with an error in a change of 2.7% among films, against a bar of 2% and 22% for predicting no change", "least_change_taken_as_resolved": "4%"}, "mean coordination number": {"bar": "missed, with an error in a change of 13% (15% among films), against a bar of 10% and 69% for predicting no change", "least_change_taken_as_resolved": "17%"}}}, "known_limit": "In the comparison with measurements, five of nine films with much La or Zr had a calculated κ of 1.6 to 1.8 times the measured one, though two of LaLuO₃ had a third too little. So a rise in κ that comes from adding either may not be real.", "atoms_in_the_cell": {"Hf": 11, "O": 66, "Zr": 22}, "density_g_per_cm3": 6.8, "youngs_modulus_gpa": 133.963, "mean_coordination": 6.515, "mean_bond_length_angstrom": 2.117, "formation_energy_ev_per_atom": -3.681, "static_dielectric_constant": 21.596, "refractive_index": 2.16, "tauc_gap_ev": 5.068, "bulk_modulus_gpa": 144.364, "shear_modulus_gpa": 49.788, "electronic_dielectric_constant": 4.513, "hse06_gap_between_levels_at_gamma_ev": 4.93, "failures": [], "structure_from_the_learned_potential": {"cubic_cell_side_angstrom": 10.723, "positions_angstrom": {"Hf": [[2.485, 3.253, 4.886], [4.699, 1.011, 10.372], [0.337, 4.214, 7.221], [5.312, 4.354, 10.328], [0.178, 0.677, 0.168], [0.154, 7.501, 8.066], [5.277, 9.711, 8.189], [10.527, 9.045, 2.816], [9.095, 7.969, 0.167], [1.483, 6.765, 0.157], [2.633, 9.269, 5.589]], "O": [[5.379, 8.914, 2.117], [3.638, 2.497, 6.365], [9.502, 8.615, 6.756], [0.995, 2.415, 6.325], [7.081, 8.562, 0.244], [9.196, 3.775, 6.317], [6.82, 9.724, 4.085], [5.559, 6.653, 3.344], [7.233, 0.984, 1.953], [1.803, 7.699, 6.612], [8.957, 4.47, 2.231], [6.195, 5.22, 8.735], [1.09, 10.274, 1.681], [1.174, 5.687, 8.396], [3.205, 7.612, 4.407], [10.197, 6.578, 9.83], [9.211, 1.963, 4.271], [3.828, 4.78, 4.282], [6.755, 2.448, 8.317], [1.612, 10.706, 6.583], [8.25, 6.13, 0.463], [4.663, 6.043, 6.609], [4.29, 0.755, 8.09], [6.155, 4.159, 3.009], [10.477, 6.136, 6.347], [10.543, 7.446, 4.177], [3.287, 7.283, 0.999], [9.376, 10.202, 4.002], [2.189, 4.948, 6.274], [9.283, 0.565, 6.5], [8.128, 6.149, 7.282], [1.414, 0.497, 9.365], [4.314, 9.737, 10.078], [0.147, 7.726, 1.26], [9.709, 4.097, 8.802], [1.913, 5.962, 2.765], [3.482, 5.281, 9.628], [1.87, 7.844, 9.224], [7.666, 3.798, 10.269], [6.622, 7.373, 5.54], [5.847, 2.546, 0.564], [1.342, 1.759, 3.877], [6.237, 1.751, 4.655], [9.747, 2.373, 0.544], [1.457, 3.144, 8.728], [4.505, 9.09, 6.421], [1.77, 1.876, 0.941], [6.407, 3.876, 6.229], [0.6, 4.352, 4.43], [9.164, 0.722, 9.48], [7.065, 8.747, 8.168], [6.705, 0.192, 6.804], [3.788, 10.17, 4.078], [0.885, 4.833, 0.458], [9.323, 9.897, 1.163], [4.763, 7.656, 8.81], [6.494, 0.337, 9.802], [5.642, 5.975, 0.841], [7.998, 5.521, 4.385], [8.345, 7.828, 2.535], [3.715, 2.273, 3.534], [1.202, 9.861, 4.175], [3.937, 2.727, 9.612], [3.782, 4.105, 1.221], [9.795, 8.943, 9.234], [4.29, 0.769, 1.59]], "Zr": [[9.4, 3.913, 4.222], [6.285, 6.91, 7.582], [1.483, 6.319, 4.736], [0.167, 0.711, 5.165], [7.804, 1.788, 10.647], [7.859, 4.108, 7.933], [7.33, 9.654, 2.046], [5.543, 2.241, 2.697], [3.835, 5.725, 2.4], [7.824, 0.534, 4.973], [2.589, 0.575, 2.739], [2.265, 3.477, 10.602], [9.553, 4.559, 0.118], [5.021, 8.054, 0.26], [5.727, 5.267, 4.966], [8.877, 7.138, 5.515], [8.603, 10.147, 8.036], [3.048, 6.308, 7.93], [7.417, 5.873, 2.281], [5.17, 8.532, 4.214], [5.598, 2.017, 6.722], [2.264, 1.504, 7.864]]}}, "structure_relaxed_by_dft": {"cubic_cell_side_angstrom": 10.707, "positions_angstrom": {"Hf": [[2.471, 3.242, 4.879], [4.686, 1.002, 10.347], [0.337, 4.209, 7.229], [5.302, 4.337, 10.295], [0.167, 0.665, 0.176], [0.155, 7.496, 8.05], [5.273, 9.693, 8.176], [10.511, 9.023, 2.813], [9.09, 7.961, 0.166], [1.483, 6.747, 0.135], [2.625, 9.253, 5.581]], "O": [[5.365, 8.892, 2.112], [3.627, 2.479, 6.354], [9.49, 8.62, 6.737], [0.989, 2.412, 6.322], [7.072, 8.545, 0.236], [9.19, 3.777, 6.307], [6.809, 9.713, 4.067], [5.55, 6.635, 3.342], [7.222, 0.989, 1.946], [1.809, 7.678, 6.597], [8.938, 4.461, 2.231], [6.172, 5.212, 8.705], [1.091, 10.245, 1.675], [1.177, 5.689, 8.403], [3.199, 7.6, 4.395], [10.188, 6.573, 9.812], [9.201, 1.958, 4.267], [3.813, 4.768, 4.274], [6.725, 2.452, 8.334], [1.613, 10.683, 6.589], [8.245, 6.131, 0.471], [4.657, 6.028, 6.589], [4.29, 0.754, 8.093], [6.142, 4.15, 3.002], [10.468, 6.128, 6.348], [10.531, 7.432, 4.173], [3.283, 7.256, 0.987], [9.364, 10.187, 4.001], [2.181, 4.929, 6.277], [9.26, 0.581, 6.493], [8.131, 6.154, 7.285], [1.445, 0.508, 9.382], [4.323, 9.712, 10.063], [0.156, 7.719, 1.251], [9.687, 4.101, 8.796], [1.908, 5.958, 2.754], [3.468, 5.281, 9.63], [1.869, 7.849, 9.2], [7.638, 3.815, 10.264], [6.622, 7.361, 5.528], [5.827, 2.536, 0.548], [1.326, 1.751, 3.881], [6.209, 1.745, 4.644], [9.727, 2.379, 0.536], [1.445, 3.144, 8.721], [4.503, 9.074, 6.404], [1.745, 1.876, 0.974], [6.412, 3.86, 6.215], [0.616, 4.342, 4.406], [9.165, 0.725, 9.471], [7.06, 8.732, 8.151], [6.696, 0.198, 6.803], [3.782, 10.153, 4.075], [0.883, 4.819, 0.457], [9.311, 9.892, 1.157], [4.756, 7.644, 8.79], [6.495, 0.325, 9.778], [5.635, 5.952, 0.839], [7.992, 5.514, 4.378], [8.355, 7.835, 2.522], [3.696, 2.268, 3.526], [1.198, 9.832, 4.175], [3.921, 2.725, 9.581], [3.776, 4.08, 1.218], [9.795, 8.939, 9.218], [4.28, 0.763, 1.584]], "Zr": [[9.396, 3.904, 4.206], [6.279, 6.904, 7.559], [1.487, 6.307, 4.731], [0.166, 0.699, 5.171], [7.783, 1.796, 10.619], [7.846, 4.111, 7.913], [7.318, 9.647, 2.031], [5.521, 2.237, 2.684], [3.827, 5.71, 2.394], [7.81, 0.538, 4.956], [2.577, 0.576, 2.733], [2.253, 3.459, 10.604], [9.538, 4.557, 0.122], [5.02, 8.023, 0.258], [5.717, 5.252, 4.959], [8.866, 7.138, 5.506], [8.585, 10.141, 8.024], [3.048, 6.303, 7.915], [7.402, 5.865, 2.279], [5.159, 8.524, 4.204], [5.587, 2.012, 6.719], [2.268, 1.512, 7.855]]}}, "run_times": ["melt and quench on the learned potential PET-MAD-S 1.6 (with VASP's single points, to correct its pressure), 6 runs (99 to 102 atoms): 7,185 to 13,682 s each on 4 vCPUs (AMD EPYC).", "r²SCAN+rVV10 relaxation in VASP, 6 runs (99 to 102 atoms): 264 to 718 s each on 16 vCPUs (AMD EPYC, Intel Xeon).", "r²SCAN response to a field in VASP, 4 runs (99 to 102 atoms): 915 to 2,194 s each on 16 vCPUs (AMD EPYC, Intel Xeon).", "r²SCAN+rVV10 force constants in VASP, 4 runs (99 to 102 atoms): 515 to 767 s each on 16 vCPUs (AMD EPYC, Intel Xeon).", "r²SCAN+rVV10 elastic constants in VASP, 6 runs (99 to 102 atoms): 757 to 1,165 s each on 16 vCPUs (AMD EPYC, Intel Xeon).", "HSE06 levels in VASP, 4 runs (99 to 102 atoms): 232 to 417 s each on 16 vCPUs (AMD EPYC, Intel Xeon).", "r²SCAN optical spectrum in VASP, 4 runs (99 to 102 atoms): 616 to 1,176 s each on 16 vCPUs (AMD EPYC, Intel Xeon)."]}